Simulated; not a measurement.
{"formula": "Lu2Ru2O7", "space_group": "Fd-3m", "property": "a calculation that gave no result", "of": {"calculation": "a search for hops in a learned potential", "settings": {"ion": "Lu", "by": "interstitial"}}, "method": {"name": "a search for hops in a learned potential, for the crystal as relaxed in r²SCAN", "program": "UPET 0.3.1, and the DFT code"}, "notes": ["The remaining notes are on the crystal's structure and ground state.", "r²SCAN can choose the wrong magnetic order, or give one to a crystal that really has none."], "caution": "The crystal's structure or ground state is in some doubt; see the notes after the results.", "structure": {"origin_choice": 2, "cell": {"a": 10.051}, "sites": [["Lu", "16c", 0, 0, 0], ["Ru", "16d", 0.5, 0.5, 0.5], ["O", "8a", 0.125, 0.125, 0.125], ["O", "48f", 0.4111, 0.125, 0.125]], "relaxed_in": "r²SCAN", "starting_structure": "a calculated one from the Materials Project"}, "ground_state": {"method": "r²SCAN", "program": "dft", "energy_above_hull_meV_per_atom": 0, "magnetic_order": "antiferromagnetic", "kind_of_order_is_decided_in_this_method": false}, "notes_on_the_results": {"notes": ["No barrier is given for interstitial Lu, since the search in the learned potential failed to reach the saddle of a hop that may decide the barrier. So DFT had no sound path to calculate. The search ran in the learned potential PET-OMat, in a supercell of 88 atoms that repeats every 10.1 Å, with the crystal's lattice held. The interstitial and its saddles were then relaxed again in a cell of 176 atoms (14.2 Å), whose energies are given. The potential has no notion of charge. The interstitial can rest in several forms. The lowest turned up only along one of the paths, and is at (0.05, 0.05, 0.55), with 6 O at 2.15 to 2.49 Å, 3 more O at 2.61 to 2.65 Å and 4 Ru at 2.74 to 2.94 Å (1 atom of Ru has moved 1.8 Å). Form A, which is 1.21 eV higher, is at (0.01, 0.01, 0.74), with 7 O at 2.16 to 2.29 Å and 3 Ru at 2.63 Å. Form B, which is 1.47 eV higher, is at (0.12, 0.62, 0.12), with 6 O at 2.25 Å and 4 Ru at 2.48 Å. Energies are counted from the interstitial's lowest form. The interstitial's lowest hops are one from form A to form B, of 2.08 Å along ⟨111⟩, with its saddle at 2.70 eV in the smaller cell; one from form A to form A, in which 2 atoms move together, by 2.57 and 2.57 Å, at 2.86 eV; another from form A to form A, in which 2 atoms move together, by 2.57 and 2.57 Å, at 3.47 eV. A saddle that is given only for the smaller cell couldn't be followed into the larger. Of 16 candidate hops, 5 were followed to a saddle, and 2 of those proved to be several hops in a row. As the potential relaxes them, without DFT, the hops that it followed to a saddle cross the crystal in all three directions at 2.86 eV, which is at best an upper limit. That figure doesn't count as a value. Halfway along, and roughly relaxed by the potential in the smaller cell, one hop whose saddle wasn't reached lies at 1.79 eV. The search broke down there, so that is no result. Its band had its highest image at 4.32 eV when given up, which is no result either. Every barrier, place, length and energy here, but the perfect crystal's, comes from structures that the learned potential relaxed and DFT didn't. Fixed settings of the search for hops, unless a run says otherwise: BFGS relaxes the defect's forms to 0.015 eV/Å or for 150 steps, whichever comes first. Each hop is first relaxed halfway along, in up to 5 of the roomiest ways past the atoms in between. Only hops that may bear on a barrier, and a few more, get a band, by one of those ways. Another way gets one only if its middle lies below that band's top, so a lower way can be missed. A band starts with 5 to 9 images between its ends, and has springs of 1 eV/Å² and the improved tangent. FIRE moves it to 0.3 eV/Å or for 25 steps, and then, with its top image climbing and looser limits for the others, to 0.04 eV/Å or for 80 steps. A band that passes a resting place is split there. A top image that hasn't settled is then moved on its own, by BFGS. A hop is given up if its ends relax to other places, if over 0.12 eV/Å is left on its top image, or if an atom jumps over 2.2 Å between images. In a larger cell BFGS relaxes each form and saddle to 0.01 eV/Å or for 110 steps, with a saddle kept from moving along its band. Any band still running 120 minutes into the search is stopped, and so is any relaxation at 180 minutes. Within one search, any second potential only recalculates the energies, with no atom moved, and its figures aren't given here.", "The remaining notes are on the crystal's structure and ground state.", "The magnetic order is undecided, since the states that were compared may fill their orbitals differently.", "In its magnetic order, a distortion shifts atoms by up to 0.02 Å, which is averaged out in the structure that is given.", "Without a U, the gap in r²SCAN of a compound with moments on an open d shell can be several times too narrow.", "The ground state leaves out spin–orbit coupling, which is strong on Ru, and can change or remove the moments, and with them the order and any gap."]}, "run_times": {"this_calculation": ["The learned potential PET-OMat, relaxations and nudged elastic bands for an interstitial's hops, then single points of the smaller cell in MACE-MPA-0 (89 atoms, at least 5 paths, minima and saddles relaxed again with 177 atoms): 41 min on 16 vCPUs (Intel Xeon)."]}}